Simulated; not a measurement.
{"formula": "MnO2", "space_group": "P4_2/mnm", "property": "magnetocrystalline anisotropy and orbital moments", "method": {"name": "r²SCAN with spin–orbit coupling, in the projected form, by second variation, without the spins' canting", "program": "dft", "known_error": "On insulators with first-row d³ or high-spin d⁵ ions in our tests, it missed the measured anisotropy by up to 0.35 meV per magnetic atom. On eight of those in the DFT code, second variation missed by up to 0.13 meV, which was half of that crystal's measured value, and gave the wrong sign for one with a tiny anisotropy. r²SCAN has no unique form for spins that can tilt. On 60 random magnets with small cells, in the DFT code but with older PAW data and coarser k-meshes, the spin–orbit part in its multicollinear form, which we trust less, differed from the projected form's by a median of 21%, and had the other sign for 6."}, "notes": ["These values belong to the calculated collinear order, which may well not be the real one, and another order would have others.", "The anisotropy is for 0 K, and includes the dipolar energy. We haven't tested the orbital moments against measurements.", "The remaining notes are on the crystal's structure and ground state.", "In our tests on oxides, the gap in r²SCAN with a U missed measured ones by 0.5 eV on average, and was about as often too wide as too narrow.", "r²SCAN+U can choose the wrong magnetic order, or give one to a crystal that really has none."], "caution": "Some of these results are doubtful; see the notes after them.", "structure": {"cell": {"a": 4.387, "c": 2.879}, "sites": [["Mn", "2a", 0, 0, 0], ["O", "4f", 0.3052, 0.3052, 0]], "relaxed_in": "r²SCAN+U (U = 1.7 eV on Mn)", "starting_structure": "a measured one from the Crystallography Open Database"}, "values": {"anisotropy_constant_MJ_per_m3": -0.015, "anisotropy_energy_meV_per_magnetic_atom": -0.0026, "easy_plane_at_right_angles_to": "c", "direction_is_clear_of_the_known_error": false, "orbital_moments_μB": {"spins along c": {"Mn": -0.014}, "spins along a": {"Mn": -0.014}}}, "ground_state": {"method": "r²SCAN+U", "program": "dft", "energy_above_hull_meV_per_atom": 0, "magnetic_order": "antiferromagnetic"}, "notes_on_the_results": {"notes": ["In the calculated order, spins are parallel out to 2.88 Å, and opposed in all of the Mn–Mn pairs at 3.42 Å and in none at 4.39 Å. The real crystal's pattern can be another.", "Spin–orbit coupling is added to the collinear state by second variation. In r²SCAN the spin moments within atomic spheres are Mn ±2.41, O ±0.05 μB. This calculation leaves out the U, so its moments and gap differ from the ground state's. Without spin–orbit coupling, and on a rough k-mesh, the gap is about 0.5 eV.", "The spins come out lying in the plane at right angles to c. Along c they cost 0.0026 meV per magnetic atom more, so K = −0.0153 MJ/m³, to within about 0.0015 from the k-points and their smearing. K is less than semilocal functionals usually miss by in an insulator, so which direction is easier isn't settled.", "In meV per magnetic atom, the energy along a less that along c is made of −0.068 from spin–orbit coupling in second variation and +0.065 from the dipolar fields between the atoms (without a sample's shape). Half the change in each element's spin–orbit energy is Mn −0.058, O −0.010. That splits what two elements cause together equally between them, and would add up to the first part if second order were exact.", "Orbital moments are means over a site's atoms, projected on orthogonalised (Löwdin) atomic orbitals, in second variation, and positive where parallel to the atom's spin.", "The dipolar part is summed over the spin density of the run without spin–orbit coupling. It leaves out each atom's field on itself, taking an atom to be all the points that lie nearest to it. With touching spheres as the atoms, it would be +0.061 meV per magnetic atom, in place of +0.065.", "In its projected form, r²SCAN sees the spin density only along the direction that is being tested, so a tilt of the spins away from that direction has no exchange field. Symmetry lets the spins cant when they lie along some of these directions. The projected form leaves out the energy of that canting, which can exceed the whole anisotropy, and reverse its sign. Second variation in the multicollinear form, which includes canting but can also give an ion a false anisotropy, above all one of spin ½, would make the whole energy along a less that along c −0.0163 meV per magnetic atom, in place of −0.0026.", "The finest k-mesh has 2,000 points, with a smearing of 0.05 eV. The directions are compared by their free energies at that smearing. The PAW data and the cutoff, of 594 eV, are the defaults of the DFT code."]}, "run_times": {"this_property": ["r²SCAN single point (6 atoms, 250 k-points, spin-polarised): 8 s on 4 vCPUs (Intel Xeon).", "NumPy and SciPy, dipolar sum over the spin density: 3 s on 4 vCPUs (Intel Xeon).", "r²SCAN single point with force-theorem magnetic anisotropy, continued from the converged state, 2 runs (6 atoms, 250 k-points, 2,000-point k-mesh for the non-self-consistent bands, spin-polarised): 44 to 53 s each on 4 vCPUs (Intel Xeon).", "Together these used 7.2 vCPU-minutes."]}}